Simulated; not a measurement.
{"formula": "Ir2Zn11", "space_group": "I-43m", "property": "optical response and colour of a metal", "method": {"name": "r²SCAN", "program": "dft", "known_error": "In our tests on 21 metals, its reflectance near 633 nm missed the measured one by 4 percentage points in the median, but by 19 to 28 in copper, TiN and AuAl₂, and in an earlier test by 38 in VN."}, "notes": ["The spectrum is that of independent particles, without local fields or spin–orbit coupling. The free electrons' damping isn't calculated, but taken as 0.1 eV. The transitions between bands are smeared by 0.1 eV, and their lifetimes, which would smooth peaks and dips, are left out.", "A reflectance is a flat surface's at normal incidence, and the colour is that of its mirror reflection in daylight. They and ε are means over polarisations. The film is free-standing and has that mean ε, and the sunlight is AM1.5G. The sphere is far smaller than the wavelength, and a value for a range is a mean over photon energy. The dip is the lowest clear local minimum from 390 to 750 nm, and its place is only rough.", "The lowest plasmon is taken as the first energy at which ε₁ rises through zero with an ε₂ under 2, or under 5 if that zero is sharp. The strongest peak of energy loss can lie far higher. Over 8 eV ε₁ often grazes zero, so the plasmon can be many eV wide, and another zero could have counted. Its energy hasn't been tested against measurement."], "values": {"unscreened_plasma_energy_of_free_electrons_eV": 4.02, "lowest_plasmon_eV": 14.74, "interband_onset_eV": null, "reflectance_percent": {"450 nm": 55, "550 nm": 52, "633 nm": 56, "650 nm": 56}, "permittivity_at_633_nm": {"ε1": 8.5, "ε2": 30}, "dip_in_reflectance": {"wavelength_nm": 520, "reflectance_percent": 49}, "interband_ε2": {"0.5 eV": 57, "0.75 eV": 23, "1 eV": 11, "1.25 eV": 11, "1.5 eV": 14, "2 eV": 29, "3 eV": 19, "5 eV": 10}, "colour_CIELAB": {"L*": 78, "a*": 5, "b*": -1, "C*": 5}, "sunlight_absorbed_by_an_opaque_piece_percent": 46, "daylight_through_a_10_nm_film_percent": 19, "absorption_of_a_small_sphere_in_water_um2_per_um3": {"400 to 700 nm": 11, "700 to 1350 nm": 5.8}, "mean_interband_ε2_from_800_to_2500_nm": 19}, "structure": {"cell": {"a": 9.019}, "sites": [["Ir", "8c", 0.1734, 0.1734, 0.1734], ["Zn", "8c", 0.3945, 0.3945, 0.3945], ["Zn", "12e", 0.3567, 0, 0], ["Zn", "24g", 0.1916, 0.1916, 0.4578]], "relaxed_in": "r²SCAN", "starting_structure": "a measured one from the Crystallography Open Database"}, "ground_state": {"method": "r²SCAN", "program": "dft", "energy_above_hull_meV_per_atom": 0, "magnetic_order": "none"}, "notes_on_the_results": {"notes": ["The mean ε₁ first rises through zero at 1.10 eV, but with an ε₂ of 12 that is too damped to count as a plasmon. The lowest zero that is sharp, or has little loss, is the plasmon at 14.74 eV.", "Up to 8 eV, the mean ε₂ of the transitions between bands has a local peak of 29 at 1.9 eV. It is already over 1 at 0.3 eV, the lowest energy that is looked at, so no onset is given. A clear window, in which it stays under 1 just above the plasmon, is looked for only where the plasmon lies under 5 eV.", "Between 0.5 and 5 eV, a small sphere of it in water absorbs with its most prominent peak at 1.06 eV, where its cross-section for each volume is 9.6 μm² per μm³ and ε is −2.3 + 12i. By 5 eV that cross-section has risen further, to 52. The sphere's plasmon needs ε₁ near −3.5 and a small ε₂."]}, "run_times": {"this_property": ["r²SCAN single point with independent-particle optics (26 atoms, 6×6×6 k-mesh, 133 empty bands): 72 min on 4 vCPUs (AMD EPYC)."]}}